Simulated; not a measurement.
{"formula": "CaAl2", "space_group": "Fd-3m", "property": "relaxed structure and ground state", "method": {"name": "B3LYP", "program": "dft", "in_general": "The crystal is relaxed with density functional theory in a plane-wave PAW code, using B3LYP, a hybrid functional that was fitted to molecules, with a fifth of exact exchange, with spin. DFT starts from a learned potential's guess (PET-MAD or PET-OMat) where that lies near the starting structure, and from the starting structure too where the guess goes far. A few collinear magnetic orders are tried wherever a moment survives, and the relaxation keeps the starting symmetry unless such an order lowers it. All this is at 0 K, for perfectly ordered crystals, without zero-point energy, spin–orbit coupling, a Hubbard U or long-range dispersion forces. Here r²SCAN relaxes each crystal first and searches its magnetic orders. B3LYP then relaxes it again on a coarser k-mesh, and its energy is corrected to the usual mesh by the change that r²SCAN shows between the two. In HSE06, where we tested it, that leaves an error of about 2 meV per atom in an insulator, and up to 20 in a metal. Where both functionals give a crystal no moments and a gap of over 0.15 eV, and r²SCAN shows that the coarser mesh displaces its structure, that is corrected in the same way."}, "notes": ["B3LYP began from r²SCAN's result, and ran on a coarser k-mesh. Its energy is corrected to the usual mesh by the change that r²SCAN shows between the two, which in a metal leaves it uncertain by 5 to 20 meV per atom."], "values": {"volume_Å3_per_atom": 21.85, "density_g_per_cm3": 2.38, "formation_energy_eV_per_atom": -0.419, "band_gap_eV": 0.0, "magnetic_order": "none"}, "structure": {"origin_choice": 2, "cell": {"a": 8.065}, "sites": [["Ca", "8a", 0.125, 0.125, 0.125], ["Al", "16d", 0.5, 0.5, 0.5]], "relaxed_in": "B3LYP", "starting_structure": "a measured one from the Crystallography Open Database", "before_relaxation": {"space_group": "Fd-3m", "origin_choice": 2, "cell": {"a": 8.02}, "sites": [["Ca", "8a", 0.125, 0.125, 0.125], ["Al", "16d", 0.5, 0.5, 0.5]]}}, "measured": ["Measured at an unlisted temperature: a = 8.020 Å (Zeitschrift für Kristallographie 100, 540, 1939; COD 1010450). Cells that old were often given in kX units, and so may be 0.2% too short. The relaxed volume is 1.7% larger."], "notes_on_the_results": {"notes": ["Relaxed CaAl₂: space group Fd-3m, 6 atoms in the primitive cell, 21.85 Å³ per atom, 2.38 g/cm³", "Neighbours: Ca has 12 Al at 3.34 Å and 4 Ca at 3.49 Å. Al has 6 Al at 2.85 Å and 6 Ca at 3.34 Å [icosahedron].", "Formation energy: −0.419 eV per atom, from fcc Ca (space group Fm-3m) and fcc Al (space group Fm-3m).", "Magnetism: no moments. No lower state with moments came from a search in r²SCAN.", "r²SCAN had relaxed the crystal to 21.19 Å³ per atom.", "Band gap (B3LYP): none, so it is a metal."]}, "run_times": {"this_calculation": ["r²SCAN single point, 10 runs (6 atoms): from 1 s (7×7×7 k-mesh, light settings) to 14 s (7×7×7 k-mesh, spin-polarised, light settings) on 4 vCPUs, summing to 41 s.", "r²SCAN single point, 3 runs (12 atoms, spin-polarised, light settings): from 6 s (256 k-points) to 10 s (216 k-points) on 16 vCPUs, summing to 23 s.", "r²SCAN relaxation (6 atoms, 7×7×7 k-mesh, 4 steps): 7 s on 4 vCPUs (AMD EPYC).", "B3LYP relaxation (6 atoms, 5×5×5 k-mesh, 4 steps): 31 s on 16 vCPUs (AMD EPYC).", "Together these used 18 vCPU-minutes."]}}